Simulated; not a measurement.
{"formula": "Ni2NbAl", "space_group": "P6_3/mmc", "property": "magnetic moments under pressure", "method": {"name": "r²SCAN, from cells of slightly less and more volume with the shape and atoms relaxed, at 0 K", "program": "dft", "known_error": "In our tests of r²SCAN on three strongly magnetic metals, the net moment's fall with pressure was within 12% of the measured one in two of them, but three times too small in YFe₂, and in 29 crystals whose d ln m/d ln V was 1 or more, another meta-GGA found no magnetic order in half, and typically differed by a factor of two in the rest."}, "caution": "The crystal's structure or ground state is in some doubt; see the notes after the results.", "values": {"log_moment_slope_with_log_volume": 0.94, "hydrostatic_bulk_modulus_GPa": 195}, "structure": {"cell": {"a": 4.018, "c": 7.67}, "sites": [["Ni", "4f", "1/3", "2/3", 0.5855], ["Nb", "2c", "1/3", "2/3", 0.25], ["Al", "2a", 0, 0, 0]], "relaxed_in": "r²SCAN", "starting_structure": "a calculated one from the Alexandria database"}, "ground_state": {"method": "r²SCAN", "program": "dft", "energy_above_hull_meV_per_atom": 0, "magnetic_order": "ferromagnetic", "kind_of_order_is_decided_in_this_method": false}, "notes_on_the_results": {"notes": ["With 2% less and more volume (steps of 0.02 in ln V), and the shape and atoms relaxed, in the same magnetic order, the pressure changes by +4.08 and −3.73 GPa, which is a bulk modulus of 195 GPa. Each 1% of volume changes a by 0.35% and c by 0.31%.", "The integral of the spin density's size, which is 0.05 μB per atom, changes by −1.91% when squeezed and by +1.84% when stretched, so d ln m/d ln V is 0.94. The net moment changes by −0.002 and +0.002 μB per formula unit.", "The remaining notes are on the crystal's structure and ground state.", "DFT often gives a metal weak moments that the real one lacks, so this one's may not be real."]}, "run_times": {"this_property": ["r²SCAN relaxation in a fixed cell, 5 runs (8 atoms, 1,008 k-points, spin-polarised): from 7 s (1 step) to 21 s (3 steps) on 16 vCPUs, summing to 63 s."]}}